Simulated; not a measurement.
{"title": "The residual resistivity of Cu (fcc) with Ge on sites of Cu, 12.0 for each 100 of all its sites", "composition, at.%": {"Cu": 88.0, "Ge": 12.0}, "the perfect crystal": "Cu (fcc), Fm-3m (225)", "series": ["The residual resistivity of Cu (fcc) with Ge on sites of Cu", "The residual resistivity of Cu (fcc) with defects, about 12 for each 100 of all the crystal's sites", "The residual resistivity of metals with Ge on sites of the host, about 12 for each 100 of all the crystal's sites"], "method": "The Kubo–Greenwood formula, summed by our own script on the levels and velocities of plane-wave PAW DFT in VASP 6.6.1, in r²SCAN, PBEsol and LDA, all on structures that PBEsol relaxed at 400 eV on 2×2×2 k-points. Each method has one self-consistent run on each cell, on 8 other inequivalent k-points, at 400 eV, with a Gaussian smearing of 0.1 eV and the PBE PAW datasets Cu and Ge. The runs have no spin, and no moments were tried. A periodic cell conducts perfectly by itself, so each one's conductivity, as a mean over directions, was summed with an added scattering rate η of 0.1 to 0.5 eV (a Lorentzian's half width), and fitted to 1/(ρ + aη) + cη. The result is the cells' mean ρ, and the extrapolation is our own. The atoms are at rest, so it leaves out phonons, as well as grain boundaries, surfaces, spin–orbit coupling and localisation beyond the cell.", "structures found by": "Three supercells of different shapes each had 208 Cu sites. In each, 25 random Cu atoms were replaced by Ge. Each cell was shaken and relaxed on the learned potential PET-MAD, and PBEsol then relaxed its atoms and its cell. The disorder is frozen in, and wasn't annealed. We didn't calculate whether the crystal would hold so much, or would hold it in this form, so a real film may instead have other defects, clusters or a second phase.", "our tests": "We compared about 680 of our results with about 3 defects for each 100 sites, in PBEsol, with the dilute limit by another method and program, which they needn't match exactly. In hosts with ample carriers, about 530 defects with no spin gave a median of 0.99 times that limit, with four fifths between 0.78 and 1.22 times, and all between 0.3 and 2.5. Another 70 weak scatterers, whose limit is under 5 µΩ·cm, gave 0.8 to 2.3 times, and 34 that were run with spin 0.2 to 1.9. In semimetals and other hosts with few carriers, 46 gave 0.1 to 3.3 times. That leaves out the cases that we call unresolved and ten whose guests lay in another place, and no larger amount was compared. The functionals share these errors, so their spread is no bound on them.", "lab check": "This method narrowly passed its lab check on crystals. r²SCAN (or PBEsol, for three with moments) was off by a factor of 1.32 on average, where our limit for passing is 1.35, against the measured residual resistivities of 21 crystals with 2 to 26% of vacancies or solutes. It gave 0.6 to 1.3 times the measured value, but 3.5 times for one nitride whose perfect crystal is unstable. It put in the right order all ten pairs that differ only in amount, and whose measured values differ by over 20%. None had interstitials or exchanged atoms, and none was of NiAl, TiN, Ru, Mo, Rh or Ir.", "results": {"r²SCAN": {"the residual resistivity, in µΩ·cm": 28.5, "the same from each cell alone, µΩ·cm": [28.0, 27.4, 30.1], "the same from η of 0.2 to 0.6 eV, µΩ·cm": 29.0, "the same for the perfect crystal, which should give zero, µΩ·cm": 0.0, "states at the Fermi level, per eV and atom": 0.28, "the perfect crystal's states there": 0.29}, "PBEsol": {"the residual resistivity, in µΩ·cm": 27.0, "the same from each cell alone, µΩ·cm": [26.4, 26.1, 28.5], "the same from η of 0.2 to 0.6 eV, µΩ·cm": 27.6, "the same for the perfect crystal, which should give zero, µΩ·cm": 0.0, "states at the Fermi level, per eV and atom": 0.3, "the perfect crystal's states there": 0.31}, "LDA": {"the residual resistivity, in µΩ·cm": 27.1, "the same from each cell alone, µΩ·cm": [26.2, 26.3, 28.7], "the same from η of 0.2 to 0.6 eV, µΩ·cm": 27.7, "the same for the perfect crystal, which should give zero, µΩ·cm": 0.0, "states at the Fermi level, per eV and atom": 0.3, "the perfect crystal's states there": 0.31}}, "the methods' range, as % of their mean": 5, "the resistivity over the number of defects for each 100 of all the sites, µΩ·cm": {"r²SCAN": 2.4, "PBEsol": 2.2, "LDA": 2.3}, "each element's rough share of the states at the Fermi level within the atoms' spheres, in r²SCAN, %": {"Cu": 88, "Ge": 12}, "the relaxed cells, in PBEsol": {"density, g/cm³": 9.09, "the perfect crystal's density, g/cm³": 9.37, "swelling over the perfect crystal with as many sites, % by volume (unsure by 0.5 points or more)": 4.8, "the largest principal strain of any cell against the perfect crystal, at equal volumes, % (unsure by up to 2 points)": 0.4, "rms move of the atoms from their sites, Å": 0.07, "shortest and typical distance from an atom of the first element to the nearest of the second, Å": {"Ge–Ge": [2.65, 2.83], "Ge–Cu": [2.42, 2.49], "Cu–Cu": [2.46, 2.51]}}, "the first cell": {"vectors, Å": [[3.593, -9.068, 9.044], [3.594, -7.261, -10.859], [12.591, 5.449, 0.002]], "atoms, Å": [["Cu", 16.14, -3.64, -9.08], ["Cu", 16.17, -5.45, -7.25], ["Cu", 16.17, -7.25, -5.42], ["Cu", 14.36, -10.85, -3.64], ["Cu", 16.18, -9.03, -3.6], ["Cu", 17.99, -7.26, -3.57], ["Cu", 16.13, -10.87, -1.8], ["Cu", 10.82, -5.5, -9.03], ["Cu", 12.56, -3.63, -9.0], ["Cu", 14.36, -1.82, -9.01], ["Cu", 9.02, -9.1, -7.23], ["Cu", 10.81, -7.29, -7.21], ["Cu", 12.61, -5.46, -7.2], ["Cu", 14.37, -3.63, -7.21], ["Cu", 9.02, -10.88, -5.44], ["Cu", 10.8, -9.08, -5.43], ["Cu", 12.59, -7.27, -5.43], ["Cu", 14.37, -5.45, -5.44], ["Cu", 16.15, -3.65, -5.44], ["Cu", 9.01, -12.68, -3.62], ["Cu", 10.79, -10.88, -3.62], ["Cu", 12.58, -9.06, -3.64], ["Cu", 14.38, -7.25, -3.65], ["Cu", 16.17, -5.43, -3.62], ["Cu", 9.0, -14.49, -1.8], ["Cu", 10.79, -12.67, -1.8], ["Cu", 12.56, -10.87, -1.83], ["Cu", 14.35, -9.02, -1.85], ["Cu", 16.16, -7.23, -1.81], ["Cu", 16.2, -9.01, 0.02], ["Cu", 17.97, -7.21, 0.0], ["Cu", 5.4, -7.25, -9.1], ["Cu", 9.04, -3.62, -9.04], ["Cu", 7.23, -7.3, -7.25], ["Cu", 9.02, -5.49, -7.2], ["Cu", 12.58, -1.8, -7.21], ["Cu", 14.37, -0.01, -7.23], ["Cu", 7.22, -9.12, -5.45], ["Cu", 9.01, -7.3, -5.44], ["Cu", 10.8, -5.51, -5.38], ["Cu", 12.61, -3.63, -5.39], ["Cu", 14.37, -1.83, -5.44], ["Cu", 7.23, -10.89, -3.62], ["Cu", 9.02, -9.08, -3.65], ["Cu", 10.8, -7.29, -3.62], ["Cu", 12.58, -5.45, -3.64], ["Cu", 14.37, -3.62, -3.64], ["Cu", 7.2, -12.67, -1.82], ["Cu", 9.02, -10.85, -1.83], ["Cu", 10.81, -9.06, -1.82], ["Cu", 12.57, -7.27, -1.82], ["Cu", 16.16, -3.62, -1.83], ["Cu", 7.15, -14.52, 0.02], ["Cu", 10.79, -10.85, -0.01], ["Cu", 12.53, -9.0, -0.02], ["Cu", 14.38, -7.24, 0.02], ["Cu", 16.18, -5.44, 0.01], ["Cu", 12.56, -10.88, 1.79], ["Cu", 14.39, -9.0, 1.84], ["Cu", 16.17, -7.24, 1.8], ["Cu", 3.57, -7.26, -7.27], ["Cu", 5.39, -5.43, -7.28], ["Cu", 7.2, -3.62, -7.26], ["Cu", 7.2, -5.45, -5.46], ["Cu", 8.95, -3.66, -5.42], ["Cu", 10.78, -1.82, -5.4], ["Cu", 12.58, -0.03, -5.43], ["Cu", 5.37, -9.09, -3.61], ["Cu", 7.21, -7.29, -3.64], ["Cu", 9.0, -5.52, -3.67], ["Cu", 10.81, -3.64, -3.63], ["Cu", 12.58, -1.82, -3.62], ["Cu", 14.36, -0.03, -3.62], ["Cu", 5.38, -10.88, -1.8], ["Cu", 9.02, -7.27, -1.82], ["Cu", 10.83, -5.5, -1.82], ["Cu", 12.58, -3.61, -1.81], ["Cu", 14.34, -1.81, -1.83], ["Cu", 7.14, -10.83, 0.02], ["Cu", 9.0, -9.04, 0.01], ["Cu", 10.78, -7.24, 0.0], ["Cu", 12.57, -5.44, 0.02], ["Cu", 14.36, -3.62, 0.02], ["Cu", 7.16, -12.7, 1.81], ["Cu", 8.97, -10.86, 1.81], ["Cu", 10.76, -9.06, 1.79], ["Cu", 12.59, -7.22, 1.79], ["Cu", 14.39, -5.43, 1.81], ["Cu", 16.18, -3.62, 1.79], ["Cu", 14.4, -7.22, 3.62], ["Cu", 16.18, -5.42, 3.58], ["Cu", 3.59, -5.46, -5.46], ["Cu", 5.39, -3.61, -5.47], ["Cu", 7.17, -1.84, -5.45], ["Cu", 3.55, -7.29, -3.64], ["Cu", 7.17, -3.64, -3.65], ["Cu", 8.98, -1.84, -3.61], ["Cu", 10.85, 0.0, -3.63], ["Cu", 12.59, 1.8, -3.62], ["Cu", 5.38, -7.26, -1.81], ["Cu", 7.2, -5.47, -1.8], ["Cu", 10.79, -1.82, -1.8], ["Cu", 12.59, -0.01, -1.81], ["Cu", 5.37, -9.06, 0.01], ["Cu", 7.2, -7.24, 0.02], ["Cu", 9.0, -5.47, 0.02], ["Cu", 10.82, -3.66, 0.02], ["Cu", 12.57, -1.82, 0.0], ["Cu", 14.35, -0.01, -0.01], ["Cu", 5.38, -10.86, 1.79], ["Cu", 7.17, -9.05, 1.8], ["Cu", 8.99, -7.24, 1.79], ["Cu", 10.79, -5.43, 1.8], ["Cu", 12.6, -3.62, 1.8], ["Cu", 14.37, -1.79, 1.81], ["Cu", 7.17, -10.88, 3.58], ["Cu", 8.94, -9.08, 3.56], ["Cu", 10.78, -7.23, 3.56], ["Cu", 12.62, -5.4, 3.58], ["Cu", 14.42, -3.6, 3.56], ["Cu", 12.62, -7.19, 5.38], ["Cu", 14.44, -5.42, 5.39], ["Cu", 3.55, -3.63, -3.62], ["Cu", 5.32, -1.8, -3.68], ["Cu", 7.15, 0.02, -3.71], ["Cu", 3.52, -5.47, -1.81], ["Cu", 10.86, 1.87, -1.83], ["Cu", 12.64, 3.64, -1.8], ["Cu", 5.42, -5.45, 0.04], ["Cu", 7.25, -3.62, 0.02], ["Cu", 10.84, 0.01, 0.04], ["Cu", 12.6, 1.79, 0.0], ["Cu", 5.4, -7.24, 1.81], ["Cu", 7.2, -5.43, 1.81], ["Cu", 9.01, -3.68, 1.89], ["Cu", 10.87, -1.81, 1.91], ["Cu", 12.59, 0.0, 1.83], ["Cu", 5.39, -9.05, 3.57], ["Cu", 7.14, -7.25, 3.57], ["Cu", 8.96, -5.46, 3.62], ["Cu", 10.8, -3.6, 3.62], ["Cu", 12.64, -1.77, 3.63], ["Cu", 14.41, -0.01, 3.6], ["Cu", 5.39, -10.91, 5.43], ["Cu", 7.1, -9.12, 5.41], ["Cu", 14.46, -1.73, 5.43], ["Cu", 10.78, -7.29, 7.18], ["Cu", 12.63, -5.4, 7.2], ["Cu", 14.42, -3.6, 7.27], ["Cu", 1.75, -3.65, -1.79], ["Cu", 3.54, -1.81, -1.81], ["Cu", 5.31, 0.03, -1.81], ["Cu", 3.54, -3.64, 0.04], ["Cu", 5.39, -1.78, 0.03], ["Cu", 7.23, -0.02, 0.01], ["Cu", 9.01, 1.82, 0.03], ["Cu", 3.6, -5.43, 1.82], ["Cu", 5.42, -3.63, 1.81], ["Cu", 7.2, -1.84, 1.88], ["Cu", 9.01, 0.03, 1.9], ["Cu", 10.78, 1.8, 1.85], ["Cu", 3.6, -7.22, 3.6], ["Cu", 5.4, -5.43, 3.6], ["Cu", 7.2, -3.64, 3.63], ["Cu", 9.01, -1.82, 3.66], ["Cu", 10.81, 0.01, 3.65], ["Cu", 5.39, -7.23, 5.41], ["Cu", 7.14, -5.42, 5.41], ["Cu", 8.96, -3.61, 5.43], ["Cu", 10.78, -1.77, 5.43], ["Cu", 5.42, -9.05, 7.28], ["Cu", 7.13, -7.23, 7.26], ["Cu", 8.92, -5.44, 7.21], ["Cu", 1.8, -1.83, 0.0], ["Cu", 3.6, -0.02, -0.01], ["Cu", 5.41, 1.79, -0.01], ["Cu", 1.77, -3.7, 1.75], ["Cu", 3.66, -1.84, 1.78], ["Cu", 5.48, -0.05, 1.83], ["Cu", 3.63, -3.65, 3.59], ["Cu", 3.66, -5.42, 5.43], ["Cu", 3.64, -7.22, 7.25], ["Cu", 3.65, -7.24, -10.83], ["Ge", 14.36, -12.77, -1.89], ["Ge", 17.98, -9.05, -1.79], ["Ge", 14.37, -10.69, 0.0], ["Ge", 7.3, -5.53, -9.05], ["Ge", 5.39, -9.13, -7.47], ["Ge", 10.79, -3.71, -7.12], ["Ge", 5.4, -10.99, -5.37], ["Ge", 14.35, -5.44, -1.8], ["Ge", 8.91, -12.61, -0.01], ["Ge", 5.39, -7.31, -5.49], ["Ge", 7.19, -9.06, -1.81], ["Ge", 12.58, -9.07, 3.59], ["Ge", 5.38, -5.44, -3.61], ["Ge", 9.06, -3.77, -1.88], ["Ge", 16.24, -3.61, 5.43], ["Ge", 17.95, -7.26, 3.61], ["Ge", 5.27, -3.63, -1.68], ["Ge", 7.09, -1.7, -1.89], ["Ge", 9.11, 0.15, -1.86], ["Ge", 3.57, -7.25, 0.01], ["Ge", 9.1, -1.82, 0.26], ["Ge", 8.83, -7.35, 5.41], ["Ge", 10.78, -5.42, 5.38], ["Ge", 12.69, -3.49, 5.42], ["Ge", 10.81, 3.62, 0.01]]}, "run_times": ["relaxations with the learned potential PET-MAD, and not DFT, 4 runs (208 atoms): 33 to 42 s each on 4 vCPUs (AMD EPYC).", "PBEsol relaxation, in VASP, 4 runs (208 atoms): 903 to 3,840 s each on 32 vCPUs (AMD EPYC, Intel Xeon).", "r²SCAN single point with optical matrix elements, in VASP, 6 runs (208 atoms): 2,275 to 4,808 s each on 32 vCPUs (AMD EPYC, Intel Xeon).", "PBEsol single point with optical matrix elements, in VASP, 6 runs (208 atoms): 2,152 to 3,447 s each on 32 vCPUs (AMD EPYC, Intel Xeon).", "LDA single point with optical matrix elements, in VASP, 6 runs (208 atoms): 2,284 to 4,561 s each on 32 vCPUs (AMD EPYC, Intel Xeon)."]}